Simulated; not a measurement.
{"material": "amorphous SiO₂/largely crystalline HfO₂ with an oxide layer of 50% Ba and 50% Mg", "family": "dipole layers between amorphous silica and largely crystalline hafnia", "design": {"dopant": "Ba", "codopant": "Mg", "share": 50}, "added_cations_1e14_per_cm2": {"Ba": 3.63, "Mg": 3.63}, "method": "Learned potentials made this structure. NEP89 quenched the two films, and PET-MAD relaxed them, and then, with every mass set to 25 u, melted the middle of the stack at 5000 K, held it at 3200 K for 4.5 ps, cooled it to 1400 K in 9 ps and then to 100 K, and relaxed it. r²SCAN at 500 eV (PAW, Γ point, dipole correction) then relaxed it for up to 12 steps, towards 0.12 eV/Å. Atoms tagged 0 stayed where the potentials put them, and those tagged 2 moved as one body. The undoped stacks' and crystalline oxides' values were calculated beforehand in the DFT code, with the same PAW files. A threshold shift is the vacuum step of a blank, which is the same stack with a layer of HfO₂, less this stack's.", "check_against_measurements": "This method missed its check: for six elements, differences between mean shifts were 0.32 V off, where 0.25 was allowed and predicting no change gives 0.44. That supports a large change's direction, and not its size. The other quantities are unchecked. No measured shift was compared for Ba.", "limits": "There is no silicon channel, gate metal or fixed charge, and the layer was put at the interface by hand. The potentials have no explicit long-range electrostatics. PET-MAD's energies favour large dipoles more than r²SCAN's do, so it probably exaggerates differences between layers. The slab's free faces can set its gap. The melt's height is fixed by an assumed volume for each oxide, which the added thickness mostly repeats.", "note": "This is one small glass. Its step scatters from glass to glass by 0.6 to 1.2 V, depending on the layer, so only the mean of many is a prediction. A state's shares are as the DFT code divides it among the atoms, and another division would give other shares.", "zero_of_the_shifts": "The blank only adds HfO₂ to HfO₂, which should shift nothing, yet its vacuum step lies 0.26 ± 0.05 V from that of the stack with no layer, for an unknown cause. So the zero of these shifts is unsure by about that much, and those from the blank were mostly more negative than the measured ones.", "threshold_shift_of_all_cells_V": {"mean": -0.983, "standard_error": 0.074, "cells": 128, "mean_from_the_stack_with_no_layer": -0.718}, "r2SCAN": {"vacuum_step_hafnia_less_silica_eV": -1.125, "slab_gap_eV": 3.927, "highest_filled_state_shares": {"O": 0.93, "Si": 0.04, "Hf": 0.0, "Mg": 0.0, "Ba": 0.02}, "lowest_empty_state_shares": {"O": 0.4, "Si": 0.0, "Hf": 0.59, "Mg": 0.0, "Ba": 0.0}, "threshold_shift_V": 0.023, "largest_force_left_eV_per_angstrom": 0.109, "dopants": {"Ba": {"effective_coordination_number": 5.73, "oxygen_bond_angstrom": 2.753, "share_of_its_oxygens_on_Si": 0.42, "share_of_its_oxygens_on_Hf": 0.58}, "Mg": {"effective_coordination_number": 4.07, "oxygen_bond_angstrom": 1.983, "share_of_its_oxygens_on_Si": 0.29, "share_of_its_oxygens_on_Hf": 0.64}}, "Si_O_Si_bridges": 44, "oxygens_on_one_Si": 8, "O_O_bonds": 0}, "structure_from_the_learned_potentials": {"cell_angstrom": [10.5, 10.5, 29.0], "elements": "O Si O Si O O Si Si O Si O Si O O O O Si O O O O Si Si O O O Si O O O O O Si O O O O Si O O O O Si O O Si Si Si O O O Si O O Si O O O O O O Si Si O O O O O Si Si Si Si O O O O O Hf O Hf O Hf O O O O Hf O O O Hf O O O Hf Hf O O O O O Hf O O O Hf O O O O O Hf Hf Hf Hf Hf Hf O O Hf O O O O Hf Hf O Hf O O Hf O Hf O O O O Hf Hf Hf O O O O O Mg O Mg Mg O Ba O O Ba Mg O Ba Ba O O", "tags": "1100011110000011101010000110011010101000100101000000110010011111111111001212111211112212122112111112212212221221121221222122121222221111221212111111111111111111", "positions_angstrom": [[2.805, 8.434, 12.915], [6.944, 1.964, 12.622], [5.775, 4.204, 5.651], [0.482, 7.724, 6.295], [7.397, 4.171, 7.661], [2.873, 3.974, 10.147], [5.766, 0.891, 10.214], [1.46, 9.152, 12.307], [6.837, 3.562, 12.361], [7.151, 4.893, 6.215], [1.87, 5.605, 8.53], [2.647, 4.184, 8.54], [4.549, 8.046, 6.553], [10.038, 4.964, 7.526], [6.555, 2.249, 9.651], [7.844, 5.314, 9.728], [6.603, 6.334, 9.783], [0.224, 9.252, 5.75], [7.428, 7.765, 9.992], [6.677, 8.81, 7.666], [5.757, 1.151, 11.842], [1.114, 0.074, 6.203], [10.056, 5.0, 5.895], [2.691, 8.866, 8.456], [0.391, 0.531, 7.571], [0.418, 1.973, 12.115], [2.985, 4.761, 11.593], [0.072, 7.45, 7.87], [1.223, 1.496, 5.422], [10.327, 5.892, 10.081], [1.085, 10.32, 13.371], [8.544, 4.627, 5.391], [3.27, 9.56, 9.858], [0.797, 4.043, 5.415], [4.266, 4.054, 12.367], [3.434, 2.932, 5.706], [6.837, 10.21, 9.92], [5.918, 7.465, 7.184], [4.088, 4.281, 7.805], [10.306, 6.548, 5.413], [3.398, 6.342, 11.611], [8.363, 1.619, 7.756], [0.286, 5.98, 8.551], [9.365, 3.534, 10.714], [2.669, 10.062, 6.256], [5.734, 4.787, 12.387], [9.507, 0.617, 8.379], [7.537, 9.067, 9.011], [5.611, 6.534, 8.476], [2.092, 7.518, 6.243], [8.942, 9.605, 8.483], [4.738, 3.371, 6.609], [8.358, 1.435, 12.025], [9.844, 1.123, 9.87], [7.131, 2.637, 8.146], [1.788, 3.089, 7.668], [8.938, 5.758, 12.233], [5.706, 2.26, 7.379], [6.842, 6.506, 6.247], [5.99, 5.591, 13.719], [4.267, 0.412, 9.698], [9.632, 2.026, 11.178], [4.063, 7.795, 12.054], [5.834, 5.772, 11.074], [1.661, 4.692, 12.484], [4.264, 8.519, 10.596], [5.344, 8.0, 12.965], [1.984, 9.79, 10.846], [0.76, 1.383, 13.603], [9.056, 5.114, 10.773], [1.808, 2.898, 6.031], [3.081, 8.616, 6.89], [1.677, 2.432, 18.933], [2.005, 8.985, 23.605], [9.294, 2.489, 19.296], [5.506, 8.983, 23.601], [3.538, 0.228, 17.783], [0.282, 6.657, 19.434], [2.026, 5.356, 19.882], [3.756, 2.586, 23.168], [1.967, 7.924, 19.769], [2.219, 4.218, 18.09], [9.15, 7.835, 19.195], [3.805, 5.594, 17.949], [3.758, 4.055, 21.777], [7.258, 4.054, 21.786], [7.414, 1.298, 19.37], [2.014, 6.542, 23.55], [8.716, 3.164, 16.576], [0.255, 4.058, 21.789], [7.255, 2.581, 23.172], [7.47, 0.764, 17.475], [5.497, 0.472, 19.733], [9.005, 6.541, 23.557], [3.579, 1.378, 19.378], [0.179, 1.068, 19.432], [4.064, 3.027, 18.377], [7.061, 8.487, 17.891], [0.198, 5.097, 17.921], [2.009, 3.734, 23.597], [7.26, 1.329, 21.586], [8.346, 1.316, 15.67], [3.764, 6.584, 21.591], [0.248, 1.332, 21.591], [8.943, 0.072, 19.989], [5.508, 5.173, 22.074], [0.253, 9.304, 21.792], [7.258, 6.582, 21.595], [5.54, 4.238, 16.169], [3.754, 9.303, 21.785], [9.004, 3.733, 23.605], [8.778, 4.14, 18.329], [3.828, 6.904, 19.513], [3.757, 7.835, 23.178], [2.016, 9.193, 18.22], [0.255, 7.837, 23.185], [9.006, 5.174, 22.081], [0.751, 7.728, 17.513], [5.507, 1.29, 23.537], [7.256, 7.834, 23.182], [3.754, 1.329, 21.586], [5.492, 5.514, 19.936], [7.258, 9.301, 21.787], [5.507, 6.539, 23.551], [8.935, 8.774, 17.195], [0.254, 2.586, 23.175], [3.745, 8.194, 17.819], [5.507, 10.417, 22.068], [0.258, 6.584, 21.6], [9.004, 8.985, 23.609], [2.004, 10.421, 22.074], [5.503, 3.732, 23.598], [5.564, 4.429, 18.095], [2.008, 0.059, 19.93], [0.218, 10.294, 17.874], [8.935, 7.188, 16.096], [2.004, 1.294, 23.542], [9.004, 10.421, 22.075], [7.232, 7.049, 19.445], [2.009, 5.174, 22.075], [7.311, 5.614, 17.971], [9.002, 1.291, 23.548], [0.278, 5.579, 14.569], [6.92, 3.183, 18.925], [0.241, 8.118, 12.265], [5.334, 9.385, 18.341], [2.376, 4.216, 16.137], [1.446, 4.063, 14.395], [0.367, 6.215, 12.719], [9.065, 5.404, 19.985], [7.878, 8.373, 13.038], [8.624, 9.859, 15.509], [5.47, 8.046, 19.82], [4.243, 6.413, 15.357], [0.173, 6.345, 16.269], [2.002, 2.19, 14.208], [4.17, 2.156, 15.506], [8.135, 4.915, 14.789], [9.964, 1.666, 14.543], [6.906, 1.68, 14.239]]}, "structure_after_r2SCAN": {"cell_angstrom": [10.5, 10.5, 29.0], "elements": "O Si O Si O O Si Si O Si O Si O O O O Si O O O O Si Si O O O Si O O O O O Si O O O O Si O O O O Si O O Si Si Si O O O Si O O Si O O O O O O Si Si O O O O O Si Si Si Si O O O O O Hf O Hf O Hf O O O O Hf O O O Hf O O O Hf Hf O O O O O Hf O O O Hf O O O O O Hf Hf Hf Hf Hf Hf O O Hf O O O O Hf Hf O Hf O O Hf O Hf O O O O Hf Hf Hf O O O O O Mg O Mg Mg O Ba O O Ba Mg O Ba Ba O O", "tags": "1100011110000011101010000110011010101000100101000000110010011111111111001212111211112212122112111112212212221221121221222122121222221111221212111111111111111111", "positions_angstrom": [[2.78, 8.43, 12.878], [6.929, 1.942, 12.554], [5.775, 4.204, 5.651], [0.482, 7.724, 6.295], [7.397, 4.171, 7.661], [2.929, 3.959, 10.127], [5.743, 0.898, 10.169], [1.428, 9.097, 12.231], [6.836, 3.545, 12.319], [7.151, 4.893, 6.215], [1.87, 5.605, 8.53], [2.647, 4.184, 8.54], [4.549, 8.046, 6.553], [10.038, 4.964, 7.526], [6.543, 2.265, 9.643], [7.853, 5.343, 9.673], [6.608, 6.348, 9.767], [0.224, 9.252, 5.75], [7.42, 7.776, 9.996], [6.677, 8.81, 7.666], [5.719, 1.156, 11.794], [1.114, 0.074, 6.203], [10.056, 5.0, 5.895], [2.691, 8.866, 8.456], [0.391, 0.531, 7.571], [0.426, 1.971, 12.041], [3.025, 4.768, 11.554], [0.072, 7.45, 7.87], [1.223, 1.496, 5.422], [10.334, 5.854, 10.078], [0.974, 10.236, 13.295], [8.544, 4.627, 5.391], [3.263, 9.58, 9.839], [0.797, 4.043, 5.415], [4.291, 4.101, 12.385], [3.434, 2.932, 5.706], [6.816, 10.228, 9.874], [5.918, 7.465, 7.184], [4.088, 4.281, 7.805], [10.306, 6.548, 5.413], [3.401, 6.358, 11.556], [8.363, 1.619, 7.756], [0.286, 5.98, 8.551], [9.32, 3.502, 10.635], [2.669, 10.062, 6.256], [5.774, 4.801, 12.353], [9.507, 0.617, 8.379], [7.537, 9.067, 9.011], [5.611, 6.534, 8.476], [2.092, 7.518, 6.243], [8.942, 9.605, 8.483], [4.738, 3.371, 6.609], [8.348, 1.42, 11.977], [9.862, 1.09, 9.86], [7.131, 2.637, 8.146], [1.788, 3.089, 7.668], [8.909, 5.706, 12.185], [5.706, 2.26, 7.379], [6.842, 6.506, 6.247], [6.084, 5.653, 13.638], [4.244, 0.435, 9.649], [9.619, 2.013, 11.138], [4.053, 7.812, 12.024], [5.829, 5.746, 11.022], [1.689, 4.66, 12.402], [4.269, 8.556, 10.583], [5.31, 7.998, 12.961], [1.97, 9.791, 10.813], [0.772, 1.318, 13.499], [9.038, 5.084, 10.725], [1.808, 2.898, 6.031], [3.081, 8.616, 6.89], [1.71, 2.321, 18.679], [2.041, 8.889, 23.345], [9.315, 2.392, 19.133], [5.541, 8.887, 23.341], [3.578, 0.138, 17.518], [0.318, 6.573, 19.186], [2.058, 5.267, 19.634], [3.792, 2.49, 22.907], [2.008, 7.839, 19.505], [2.25, 4.112, 17.87], [9.187, 7.748, 18.939], [3.843, 5.485, 17.718], [3.794, 3.959, 21.516], [7.293, 3.958, 21.525], [7.443, 1.195, 19.153], [2.05, 6.446, 23.289], [8.762, 3.04, 16.431], [0.29, 3.962, 21.528], [7.29, 2.485, 22.912], [7.493, 0.618, 17.269], [5.524, 0.359, 19.487], [9.04, 6.445, 23.296], [3.608, 1.265, 19.126], [0.209, 0.974, 19.181], [4.095, 2.925, 18.158], [7.099, 8.364, 17.617], [0.22, 5.01, 17.7], [2.044, 3.638, 23.337], [7.295, 1.233, 21.325], [8.376, 1.238, 15.512], [3.799, 6.487, 21.331], [0.283, 1.236, 21.33], [8.983, -0.042, 19.728], [5.544, 5.076, 21.813], [0.288, 9.208, 21.531], [7.294, 6.486, 21.334], [5.565, 4.088, 15.939], [3.789, 9.207, 21.524], [9.039, 3.636, 23.345], [8.808, 4.029, 18.152], [3.868, 6.812, 19.26], [3.792, 7.738, 22.918], [2.049, 9.099, 17.949], [0.29, 7.741, 22.924], [9.041, 5.077, 21.821], [0.778, 7.644, 17.266], [5.542, 1.193, 23.277], [7.291, 7.738, 22.921], [3.79, 1.232, 21.325], [5.54, 5.419, 19.68], [7.293, 9.205, 21.527], [5.542, 6.443, 23.29], [8.982, 8.714, 16.963], [0.289, 2.489, 22.915], [3.771, 8.088, 17.539], [5.542, 10.321, 21.808], [0.293, 6.488, 21.339], [9.039, 8.889, 23.349], [2.039, 10.325, 21.814], [5.538, 3.635, 23.338], [5.6, 4.315, 17.853], [2.036, -0.046, 19.662], [0.244, 10.213, 17.605], [8.959, 7.164, 15.812], [2.039, 1.197, 23.282], [9.039, 10.325, 21.815], [7.274, 6.943, 19.175], [2.044, 5.078, 21.815], [7.358, 5.498, 17.704], [9.037, 1.194, 23.288], [0.236, 5.424, 14.419], [6.943, 3.07, 18.692], [0.251, 8.026, 12.144], [5.38, 9.279, 18.066], [2.409, 4.13, 15.93], [1.427, 3.931, 14.249], [0.358, 6.137, 12.61], [9.089, 5.34, 19.744], [7.934, 8.22, 13.144], [8.685, 9.798, 15.271], [5.506, 7.948, 19.55], [4.16, 6.299, 15.177], [0.169, 6.269, 16.061], [2.067, 2.075, 14.042], [4.202, 1.987, 15.348], [8.146, 4.808, 14.696], [10.014, 1.677, 14.452], [6.89, 1.635, 14.158]]}, "run_times": ["melt and quench of 2 cells with the learned potential PET-MAD, 64 runs (160 atoms): 2,010 to 4,848 s each on 4 vCPUs (AMD EPYC, Intel Xeon).", "r²SCAN relaxation, 128 runs (160 atoms): 110 to 1,041 s each on 16 vCPUs (AMD EPYC, Intel Xeon).", "HSE06 single point, 4 runs (160 atoms): 398 to 559 s each on 16 vCPUs (AMD EPYC)."]}